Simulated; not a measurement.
{"formula": "Sr2Pd4Ge3P", "space_group": "P-4m2", "property": "Bader charges", "method": {"name": "r²SCAN, with Bader's analysis of the density", "program": "our DFT code", "known_error": "In our tests on over 100 crystals, our DFT code's and VASP's mean charges of an element differed by 0.01 e in the median, and by about 0.3 e at most, in perchlorates, where our DFT code's match a calculation with all the electrons."}, "notes": ["Sites are numbered by element in the order of the structure's list, and are given only where an element's atoms differ by 0.05 e or more.", "A Bader charge is not an oxidation state: in a salt it's usually smaller, and in an alloy it also counts how the atoms share the space.", "Our own script averages the atoms' charges, and gives any maximum of the density on a bond between two like atoms of a non-metal or metalloid to those atoms.", "Electrons between the atoms, as in an electride, count as an atom's unless the density has a maximum there."], "structure": {"cell": {"a": 4.432, "c": 9.934}, "sites": [["Sr", "2g", 0, 0.5, 0.2587], ["Pd", "1a", 0, 0, 0], ["Pd", "1b", 0.5, 0.5, 0], ["Pd", "2g", 0, 0.5, 0.6186], ["Ge", "1c", 0.5, 0.5, 0.5], ["Ge", "2g", 0, 0.5, 0.8773], ["P", "1d", 0, 0, 0.5]], "relaxed_in": "r²SCAN", "starting_structure": "a calculated one from the Alexandria database"}, "values": {"mean_charges_e": {"Sr": 1.42, "Pd": -0.59, "Ge": 0.01, "P": -0.52}, "charges_of_unlike_sites_e": {"Ge1": 0.09, "Ge2": -0.03}, "mean_basin_volumes_Å3": {"Sr": 18.0, "Pd": 20.8, "Ge": 18.8, "P": 19.5}}, "ground_state": {"method": "r²SCAN", "program": "our DFT code", "energy_above_hull_meV_per_atom": 50, "magnetic_order": "none"}, "run_times": {"this_property": ["Our DFT code, r²SCAN single point with Bader charges (10 atoms, 486 k-points): 50 s on 4 vCPUs (AMD EPYC)."]}}